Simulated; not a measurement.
{"formula": "Fe4O3F5", "space_group": "Cm", "property": "magnetic ground state among collinear orders", "method": {"name": "r²SCAN+U (U = 2.5 eV on Fe)", "program": "dft", "known_error": "On oxides and halides with a U in our tests, it told rightly whether a magnet has a net moment or is an antiferromagnet in 158 of 184, missed measured ordered moments by 0.3 μB on average, and gave an order to 10 of 11 that really have none. Its competing phases and elements may have used any of our builds. Put on one zero, their energies agreed within 0.13 meV per atom in nine of ten, but about one magnetic run in fifty ended in another state."}, "notes": ["The moments are spins alone, and a site's is that within a sphere whose radius is about 0.4 of its atom's shortest bond.", "A label such as Fe1 counts that element's sites, in the structure's order.", "In our tests on five chlorides and bromides, the gap in r²SCAN with a U was up to 1.5 eV too narrow. We have tested no fluoride, whose gap may be several eV too narrow."], "caution": "Some of these results are doubtful; see the notes after them.", "values": {"magnetic_order": "ferrimagnetic", "kind_of_order_is_decided_in_this_method": true, "net_moment_μB_per_formula_unit": 1.0, "magnetisation_T": 0.086, "site_moments_μB": {"Fe1": -3.88, "Fe2": -3.28, "Fe3": -3.31, "Fe4": -3.95, "Fe5": 3.9, "Fe6": 3.93, "O1": 0.07, "O2": 0.26, "O3": 0.19, "O4": 0.1, "O5": 0.1, "O6": 0.19, "F1": 0.04, "F2": 0.05, "F3": -0.03, "F4": -0.03, "F6": -0.03}, "list_of_orders": [{"order": "the ground state's order (spins opposed in none of the Fe6–Fe6 pairs at 2.91 Å, none of the Fe2–Fe4 pairs at 3.06 Å, none of the Fe1–Fe3 pairs at 3.07 Å, all of the Fe3–Fe6 pairs at 3.39 Å, all of the Fe1–Fe6 pairs at 3.54 Å, all of the Fe1–Fe5 pairs at 3.56 Å and all of the Fe4–Fe6 pairs at 3.61 Å)", "energy_meV_per_magnetic_atom": -148}, {"order": "spins opposed in none of the Fe6–Fe6 pairs at 2.91 Å, none of the Fe2–Fe4 pairs at 3.06 Å, none of the Fe1–Fe3 pairs at 3.07 Å, all of the Fe3–Fe6 pairs at 3.39 Å, all of the Fe1–Fe6 pairs at 3.54 Å, all of the Fe1–Fe5 pairs at 3.56 Å and none of the Fe4–Fe6 pairs at 3.61 Å", "energy_meV_per_magnetic_atom": -122}, {"order": "spins opposed in none of the Fe6–Fe6 pairs at 2.91 Å, none of the Fe2–Fe4 pairs at 3.06 Å, all of the Fe1–Fe3 pairs at 3.07 Å, none of the Fe3–Fe6 pairs at 3.39 Å, all of the Fe1–Fe6 pairs at 3.54 Å, all of the Fe1–Fe5 pairs at 3.56 Å and all of the Fe4–Fe6 pairs at 3.61 Å", "energy_meV_per_magnetic_atom": -121}, {"order": "spins opposed in all of the Fe6–Fe6 pairs at 2.91 Å, none of the Fe2–Fe4 pairs at 3.06 Å, none of the Fe1–Fe3 pairs at 3.07 Å, half of the Fe3–Fe6 pairs at 3.39 Å, half of the Fe1–Fe6 pairs at 3.54 Å, all of the Fe1–Fe5 pairs at 3.56 Å and half of the Fe4–Fe6 pairs at 3.61 Å", "energy_meV_per_magnetic_atom": -121}, {"order": "parallel spins", "energy_meV_per_magnetic_atom": 0}]}, "structure": {"cell": {"a": 9.403, "b": 6.087, "c": 10.23, "beta": 112.85}, "sites": [["Fe", "2a", 0, 0, 0], ["Fe", "2a", 0.2417, 0, 0.5105], ["Fe", "2a", 0.484, 0, 0.0155], ["Fe", "2a", 0.7434, 0, 0.5031], ["Fe", "4b", 0.1231, 0.2413, 0.7481], ["Fe", "4b", 0.3721, 0.2631, 0.2475], ["O", "2a", 0.0736, 0, 0.8546], ["O", "2a", 0.1765, 0, 0.6602], ["O", "2a", 0.4127, 0, 0.1636], ["O", "2a", 0.666, 0, 0.653], ["O", "2a", 0.8184, 0, 0.3522], ["O", "2a", 0.9254, 0, 0.1504], ["F", "2a", 0.3143, 0, 0.3556], ["F", "2a", 0.5614, 0, 0.8539], ["F", "4b", 0.0904, 0.261, 0.403], ["F", "4b", 0.147, 0.2441, 0.1038], ["F", "4b", 0.3408, 0.2654, 0.9021], ["F", "4b", 0.3986, 0.2622, 0.6045]], "relaxed_in": "r²SCAN+U (U = 2.5 eV on Fe)", "starting_structure": "a calculated one from the Materials Project"}, "ground_state": {"method": "r²SCAN+U", "program": "dft", "energy_above_hull_meV_per_atom": 44}, "notes_on_the_results": {"notes": ["By their coarse meshes of k-points, the list's energies can be several meV off.", "Another structure of this formula, one from the Materials Project in space group Imm2, lies 6 meV per atom below the crystal.", "Spins are parallel out to 3.20 Å, and opposed in all of the Fe3–Fe6 pairs at 3.35 Å and in all of the Fe2–Fe5 pairs at 3.38 Å.", "This is the lowest state found from 54 collinear starts. The list's distances and energies, per Fe, are from rougher runs with fewer k-points, on the structure relaxed from parallel spins. With the two compared states relaxed and with the full k-points, this state lies 155 meV per Fe below parallel spins. The list leaves out further states, from −120 up.", "The electrons with a U may settle in several states, and this is the lowest that a search found in this cell."]}}